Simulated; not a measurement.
{"formula": "CaCeO2Te", "space_group": "I4mm", "property": "effective masses", "method": {"name": "r²SCAN without spin–orbit coupling or phonons, as the bare bands' conductivity masses, averaged over each edge's carriers at 300 K", "program": "The DFT code and BoltzTraP2 26.3.1"}, "notes": ["A carrier's mass is the harmonic mean over directions.", "The distance to the next band is the least at one k-point, among the states within 0.1 eV of the edge.", "Spin–orbit coupling on its heavy atoms can change the masses markedly.", "Coordinates of k are in the reciprocal axes of the conventional cell.", "The remaining notes are on the crystal's structure and ground state.", "With spin–orbit coupling a gap in r²SCAN is usually too narrow, so it needn't be nearer the real one than the gap without."], "caution": "Some of these results are doubtful; see the notes after them.", "structure": {"cell": {"a": 3.974, "c": 12.633}, "sites": [["Ca", "2a", 0, 0, 0], ["Ce", "2a", 0, 0, 0.3263], ["O", "4b", 0, 0.5, 0.4049], ["Te", "2a", 0, 0, 0.6653]], "relaxed_in": "r²SCAN", "starting_structure": "a calculated one from the Alexandria database"}, "values": {"electron_mass_mₑ": 15, "electron_masses_by_direction_mₑ": {"in the ab plane": 14, "along c": 17}, "electron_density_of_states_mass_mₑ": 33, "effective_density_of_conduction_states_at_300_K_per_cm3": 4.7e+21, "conduction_bottom_at": "near k = (0.42, 0.02, 0)", "distance_to_the_next_conduction_band_eV": 0.0, "hole_mass_mₑ": 0.7, "hole_masses_by_direction_mₑ": {"in the ab plane": 0.49, "along c": 4.8}, "hole_density_of_states_mass_mₑ": 5.7, "effective_density_of_valence_states_at_300_K_per_cm3": 3.4e+20, "valence_top_at": "near k = (0.26, 0, 0)", "distance_to_the_next_valence_band_eV": 0.0}, "ground_state": {"method": "r²SCAN", "program": "dft", "energy_above_hull_meV_per_atom": 24, "magnetic_order": "none"}, "notes_on_the_results": {"notes": ["HSE06 puts the conduction bottom at zone-boundary point k = (0, 0, 1), so the electrons' masses may differ from these.", "The conduction band may be cerium's 4f, which r²SCAN misplaces.", "The remaining notes are on the crystal's structure and ground state.", "At its size, the gap in r²SCAN is typically 20 to 40% too narrow, by our tests, and can be under half the real one."], "on_the_method": {"known_error": "We have no test on bands as narrow as its electrons', whose masses depend strongly on the functional, and whose real carriers often hop as small polarons."}}, "run_times": {"this_property": ["r²SCAN single point with band energies, 7 runs (5 atoms, 243 k-points): from 10 s (bands at 2 k-points) to 31 s (bands at 320 k-points) on 4 vCPUs (Intel Xeon), summing to 2.2 min.", "BoltzTraP2, band interpolation and Boltzmann transport (5 atoms, 8 bands, 765 irreducible k-points): 31 s on 4 vCPUs (AMD EPYC).", "Together these used 11 vCPU-minutes."]}}